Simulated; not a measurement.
{"step": "NiCl* → Ni* + Cl*", "face": "δ-Ni₂Si(100)", "about": "Part of a network of reactions for the thermal atomic layer deposition of Ni2Si on itself. The slab was cut from the crystal at rev-vdW-DF2's lattice (a = 5.016, b = 3.715, c = 7.040 Å), and is 6.9 Å thick, with its lowest 44% of atoms held and Ni outermost. In rev-vdW-DF2 it had the lowest surface energy, by only 1 to 3%, of 57 endings of 9 low-index faces that aren't polar, each in its smallest cell, at chemical potentials midway between those of the film's equilibria with its two neighbouring solids. In rev-vdW-DF2's tests of this slab with Cl, CO and an adatom, a finer k-mesh than the energies' moved an energy of adsorption by up to 0.007 eV (0.5%), a wider cell (where the site was the same) by 0.009 eV (0.7%), and more held layers by 0.07 eV (5.0%), where the percentages are of those energies' mean size. The film is taken to be this form of the crystal, though it may grow in another, or be amorphous.", "method": "Plane-wave PAW DFT in our DFT code. rev-vdW-DF2 made the structures and vibrations, from starts that learned potentials proposed, and r²SCAN+rVV10, optB88-vdW and RPBE are single points on those structures. optB88-vdW is close kin to rev-vdW-DF2, so their agreement shows little, and RPBE has no dispersion, so it binds large fragments too weakly. A star marks what is adsorbed. Each fragment is alone in its cell on a clean face, where a film that grows is crowded and rough. Energies are electronic, with no zero-point energy unless they say so. The slab is Ni48Si24, with its lowest 32 atoms held, in a cell of 1.05 nm² by 22.5 Å, with a dipole correction. Its k-mesh is 2×2 shifted for structures and 3×3 for energies, which are extrapolated from a Gaussian smearing of 0.2 eV. Each energy had a search for lower electronic states. rev-vdW-DF2's also tested for a magnet, and the other methods have spin only where it found one. Wavenumbers are with the slab held still, so by the reduced mass the stretch of a bond to one of its atoms is too low, by up to about half where that atom is much the lighter. Reactants and products are each at their lowest found, and apart, from runs that aren't among those timed here. Atoms count as bonded within 1.22 times the sum of their covalent radii plus 0.1 Å, and hollows of different stacking aren't told apart.", "search": "The learned potential PET-MAD began 18 scans and 40 guesses with the bonds half made, and refined the lowest, which it also tried at 24 other places. Another learned potential climbed from 32 copies of the lowest tops. DFT tried 2 of the lowest paths, and a lower one may exist. Moves between sites and conformers are taken to be faster than the step. One calculator jumped between all these structures, which is the likely cause of any warning on its trajectory's energy.", "known_errors": ["Against 15 barriers of small molecules on Ru, Rh, Ir and NiAl, derived from measurements (three are those of functionals that match molecular beams, one of them RPBE), the mean absolute error was 0.41 eV (46% of the mean size) in rev-vdW-DF2, 0.50 (55%) in r²SCAN+rVV10, 0.35 (39%) in optB88-vdW and 0.16 (18%) in RPBE. On average rev-vdW-DF2 put the 7 from the gas 0.56 eV (77%) too low, the 5 splittings on the surface 0.29 eV (31%) too low and the 3 recombinations 0.28 eV (22%) too high. In rev-vdW-DF2, 29 differences between them of over 0.2 eV (0.87 on average) were 58% off, and 86% had the right sign. So rev-vdW-DF2 missed our pass mark (0.2 eV and 25%, with differences under 50% off and 85% right in sign). RPBE met it. Trends between faces are barely tested. No measured case had a halogen, a precursor or a large ligand, or was on Mo or a silicide.", "In all 26 whole reactions that were checked against tabulated enthalpies (of metal halides, carbonyls and RuO₄), all four methods put the way from the gaseous precursor to the film too far uphill, by a mean 1.6 to 1.9 eV a molecule (47% to 57% of the mean size). Their spread doesn't show this error, and how it's shared among the steps is unknown.", "A random 162 steps were searched again on PET-MAD alone, about three times as hard and from another seed. In rev-vdW-DF2 its top was over 0.1 eV lower (about 14% of a typical barrier) in 24, and that much higher in 11. Only 10 of the lower ones were converged saddles that lead to the products, and those were at most 0.5 eV lower.", "As a test of the program alone, VASP made r²SCAN+rVV10 single points on the same structures for 1099 steps of smaller fragments without spin. Its barriers differed from our DFT code's by a mean 0.004 eV (0.6% of their mean size), and by at most 0.03."], "outcome": "The top is a saddle that was converged on DFT's forces, with a negative curvature along its mode. DFT relaxations from its two sides gave the structures before and after it. Those could stop at 0.05 eV/Å, so either may be a shelf and no true minimum.", "top_above_the_reactants_eV": {"rev-vdW-DF2": 0.25, "r²SCAN+rVV10": 0.35, "optB88-vdW": 0.2, "RPBE": 0.21, "range": "0.15 eV, 59% of their mean size (0.15 eV without RPBE)"}, "reaction_energy_eV": {"rev-vdW-DF2": 0.12, "r²SCAN+rVV10": 0.23, "optB88-vdW": 0.05, "RPBE": 0.07, "range": "0.18 eV, 153% of their mean size (0.18 eV without RPBE)", "signs": "agree"}, "rates": {"about": "By transition-state theory, at kT/h over the highest in free energy of the top and the two sides, with no tunnelling, diffusion or count of equivalent paths. Where two fragments meet, a constant is per site, and is to be multiplied by both coverages. The adsorbate's atoms vibrate harmonically on a rigid slab, with imaginary modes and those under 50 cm⁻¹ raised to that, which understates the entropy of what is loosely bound.", "°C": [200, 300, 400], "forward": {"rev-vdW-DF2_zero_point_change_to_the_top_eV": -0.01, "rev-vdW-DF2_prefactor_over_the_top_at_300_°C_per_s": "3.1e+12", "log10_rate_constant_per_s": {"rev-vdW-DF2": [9.9, 10.3, 10.7], "r²SCAN+rVV10": [8.9, 9.5, 10.0], "optB88-vdW": [10.4, 10.8, 11.1], "RPBE": [10.4, 10.7, 11.0], "range": [1.5, 1.3, 1.1], "range_without_RPBE": [1.5, 1.3, 1.1]}}, "backward": {"rev-vdW-DF2_zero_point_change_to_the_top_eV": -0.01, "rev-vdW-DF2_prefactor_over_the_top_at_300_°C_per_s": "4.0e+12", "log10_rate_constant_per_s": {"rev-vdW-DF2": [11.3, 11.5, 11.7], "r²SCAN+rVV10": [11.4, 11.7, 11.8], "optB88-vdW": [11.1, 11.4, 11.6], "RPBE": [11.2, 11.4, 11.6], "range": [0.3, 0.3, 0.2], "range_without_RPBE": [0.3, 0.3, 0.2]}}}, "in_rev-vdW-DF2": {"apart": {"NiCl*": "Ni to 2 Ni and 2 Si; Cl to 2 Ni", "Ni*": "Ni to 4 Ni and 3 Si", "Cl*": "Cl to 2 Ni"}, "along_the_path": {"before": {"eV_against_the_top_on_the_structures_mesh": -0.26, "parting_Ni1–Cl2_Å": 2.21, "bonded": "Ni to 2 Ni and 2 Si; Cl to 2 Ni"}, "top": {"eV_against_the_top_on_the_structures_mesh": 0.0, "parting_Ni1–Cl2_Å": 3.02, "bonded": "Ni to 4 Ni and 3 Si; Cl to 2 Ni"}, "after": {"eV_against_the_top_on_the_structures_mesh": -0.02, "parting_Ni1–Cl2_Å": 3.48, "bonded": "Ni to 4 Ni and 3 Si; Cl to 2 Ni"}}, "at_the_top": {"bonds_to_the_slab_Å": {"Ni1–Si(s)": [2.29, 2.29, 2.72], "Ni1–Ni(s)": [2.37, 2.61, 2.61, 2.71], "Cl2–Ni(s)": [2.34, 2.34]}, "bader_charge_e": -0.53, "bader_charges_e": {"Ni1": -0.03, "Cl2": -0.51}, "work_function_eV": {"clean": 4.95, "with_it": 5.14}, "d_band_centre_of_the_bonded_atoms_when_clean_eV": -1.59, "largest_move_of_a_slab_atom_Å": 0.42, "wavenumbers_cm-1": "32i 92 139 178 199 206", "structure_Å": "Ni1 0.00 0.00 0.36; Cl2 1.85 1.95 1.72; Ni(s) -0.30 -0.32 -1.97; Ni(s) 1.39 1.47 -1.46; Si(s) -1.82 -1.92 -0.29; Si(s) 1.94 -0.70 -0.64; Si(s) -0.80 1.90 -0.64; Ni(s) 0.35 -2.37 -0.67; Ni(s) -2.39 0.23 -0.67; Ni(s) 3.29 1.10 0.08; Ni(s) 0.92 3.34 0.08"}}, "run_times": ["a search for a fragment's poses with the learned potential PET-MAD (74 atoms): 105 s on 16 vCPUs (AMD EPYC).", "a search for a step's saddles with the learned potential PET-MAD (74 atoms): 360 s on 16 vCPUs (AMD EPYC).", "rev-vdW-DF2 search for a saddle and its ends in our DFT code, with the learned potential PET-MAD choosing the steps (74 atoms): 391 s on 16 vCPUs (AMD EPYC).", "rev-vdW-DF2 relaxation of a slab in our DFT code (72 atoms): 23 s on 16 vCPUs (AMD EPYC).", "rev-vdW-DF2 single point on a slab in our DFT code, with a search for lower electronic states, 3 runs (72 to 74 atoms): 21 to 367 s each on 16 vCPUs (AMD EPYC).", "r²SCAN+rVV10 single point on a slab in our DFT code, with a search for lower electronic states, 2 runs (72 to 74 atoms): 89 to 96 s each on 16 vCPUs (AMD EPYC).", "optB88-vdW single point on a slab in our DFT code, with a search for lower electronic states, 2 runs (72 to 74 atoms): 32 to 59 s each on 16 vCPUs (AMD EPYC).", "RPBE single point on a slab in our DFT code, with a search for lower electronic states, 2 runs (72 to 74 atoms): 26 to 27 s each on 16 vCPUs (AMD EPYC).", "searches for saddles and their ends with a learned potential, and not DFT (74 atoms): 16 s on one shared H100.", "rev-vdW-DF2 force constants of an adsorbate by finite differences in our DFT code (74 atoms): 123 s on 16 vCPUs (AMD EPYC)."]}